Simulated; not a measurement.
{"formula": "Y3Sc7", "space_group": "C2/m", "property": "altermagnetism and spin splitting", "method": {"name": "r²SCAN", "program": "dft", "known_error": "Its classing of a given order agreed with a second analysis for all 137 antiferromagnets in our tests, so it is as sure as the calculated order and structure."}, "notes": ["The remaining notes are on the crystal's structure and ground state.", "r²SCAN can give a metal moments that are too large, or that the real one lacks, and can choose the wrong order."], "structure": {"cell": {"a": 17.399, "b": 4.94, "c": 6.723, "beta": 105.54}, "sites": [["Y", "2a", 0, 0, 0], ["Y", "4i", 0.1979, 0, 0.6016], ["Sc", "2c", 0, 0, 0.5], ["Sc", "4i", 0.1992, 0, 0.0979], ["Sc", "4i", 0.3993, 0, 0.1995], ["Sc", "4i", 0.4015, 0, 0.7026]], "relaxed_in": "r²SCAN", "starting_structure": "a calculated one from the Alexandria database"}, "values": {"is_altermagnet": false, "largest_spin_moment_within_a_sphere_μB": 0.71}, "ground_state": {"method": "r²SCAN", "program": "dft", "energy_above_hull_meV_per_atom": 85, "magnetic_order": "antiferromagnetic"}, "notes_on_the_results": {"notes": ["In the calculated order, spins are parallel out to 3.50 Å, and opposed in all of the Sc4–Sc4 pairs at 4.52 Å and in all of the Sc1–Sc2 pairs at 4.55 Å. An element's sites are numbered as they come in the structure. The real crystal's pattern can be another.", "It isn't an altermagnet, since a translation takes one spin's atoms to the other's, which makes the two spins' bands the same at every k-point. None of the orders that were searched is one."]}}